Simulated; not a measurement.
{"formula": "NiAgSn6", "space_group": "R-3", "property": "Bader charges", "method": {"name": "r²SCAN, with Bader's analysis of the density", "program": "our DFT code", "known_error": "In our tests on over 100 crystals, our DFT code's and VASP's mean charges of an element differed by 0.01 e in the median, and by about 0.3 e at most, in perchlorates, where our DFT code's match a calculation with all the electrons."}, "notes": ["A Bader charge is not an oxidation state: in a salt it's usually smaller, and in an alloy it also counts how the atoms share the space.", "Our own script averages the atoms' charges, and gives any maximum of the density on a bond between two like atoms of a non-metal or metalloid to those atoms.", "Electrons between the atoms, as in an electride, count as an atom's unless the density has a maximum there.", "The values leave out spin–orbit coupling.", "The remaining notes are on the crystal's structure and ground state.", "r²SCAN puts grey tin, the reference for Sn, about 0.1 eV per atom too far below white tin, the metal (against the real difference in Mehl et al., arXiv:2010.07168). So a metal's formation energy can be about 0.1 eV too high for each Sn atom, as our fit to measured intermetallics also finds, with a wide scatter. That changes its energy above the hull only where elemental Sn is a competing phase."], "values": {"mean_charges_e": {"Ni": -0.6, "Ag": -0.34, "Sn": 0.16}, "mean_basin_volumes_Å3": {"Ni": 15.6, "Ag": 22.7, "Sn": 25.9}}, "structure": {"cell": {"a": 6.465, "c": 16.04}, "sites": [["Ni", "3a", 0, 0, 0], ["Ag", "3b", 0, 0, 0.5], ["Sn", "18f", 0.0334, 0.4053, 0.4137]], "relaxed_in": "r²SCAN", "starting_structure": "a calculated one from the Alexandria database"}, "ground_state": {"method": "r²SCAN", "program": "our DFT code", "energy_above_hull_meV_per_atom": 153, "magnetic_order": "none"}, "run_times": {"this_property": ["Our DFT code, r²SCAN single point with Bader charges (8 atoms, 448 k-points): 52 s on 4 vCPUs (Intel Xeon)."]}}